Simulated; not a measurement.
{"property": "binding energies and charge levels of a defect pair", "host": "rutile GeO₂", "formula": "GeO2", "space_group": "P4_2/mnm", "defect": "Sb on a site of Ge next to an interstitial H", "symbol": "Sb_Ge–H_i", "method": "The defects' values and the gaps are calculated by DFT, and not measured. The main ones are the hybrid HSE06's, with PBE0's and r²SCAN's beside them where those were obtained. The program is the DFT code, a plane-wave PAW code, at 420 eV, with one mean-value k-point in each supercell. In every functional the cell is held at r²SCAN's lattice, and the host's sites and the distances between them are r²SCAN's. At each charge r²SCAN relaxed many starts in the small cell (sites, bonds made or broken, spins and random moves), and the best of those in the main cell. HSE06 then relaxed the best few at the charges that might be stable, with further starts where a carrier might settle on one atom. PBE0, whose gap is wider, relaxed HSE06's lowest states again. Charged cells have Kumagai and Oba's correction (Phys. Rev. B 89, 195205), by our own code, with the static permittivity. Band edges are the perfect crystal's in the same functional, a hybrid's from a coarse mesh plus r²SCAN's change to a fine one, and they aren't shifted to the measured gap. As a check of the size, r²SCAN's lowest structures were relaxed again in the large cell. There is no spin–orbit coupling, dispersion term or vibrational energy. Each run's spin is collinear and fixed. Open shells with no net spin were tried only on dangling bonds in a covalent crystal, or where some moments had turned over by themselves. Holes on separate anions were mostly tried only with parallel spins, so their net spin is undecided.", "known_error": "Against 60 measured levels of pairs, most of them in Si and none a deep one in an oxide, this method's HSE06 missed by 0.09 eV on average and by at most 0.42, so close levels or spins may be in the wrong order, and 14 of the 60 came out metastable or at or beyond a band's edge. Against 18 measured binding energies HSE06 missed by 0.21 eV on average and by at most 0.74, nearly always binding too strongly. Other functionals' values weren't checked against measurements. Levels in wide-gap oxides and nitrides are probably less sure, since they move with the share of exact exchange. The large cell moved about 95% of r²SCAN's levels and bindings by 0.09 eV or less, though it tends to move a layered host's further. Searching 61 defects again, with three times the random moves, found a lower state in HSE06 for 5 of them, by 0.2 to 0.5 eV, and at 7 of 183 stable charges.", "definitions": "The two parts are nearest neighbours of their kinds of site, and an interstitial lies beside its partner or on an atom beside it. A binding energy is the separate parts' energy less the pair's, so it's positive where they attract. At a fixed charge the parts share it in the cheapest way that their counted states allow, which may leave a hole (h⁺) or an electron (e⁻) to the crystal. At a given Fermi level each has its own stable charge, and electrons come and go at that level. A neutral defect is the lowest of its neutral state and its charged ones with their carriers given to the crystal, at the band's edge or self-trapped. Each charge has the lowest sites, shape and spin that were found for it, so a level may join states on unlike sites. Levels are thermodynamic. Stable charges, structures and unlabelled values are HSE06's. A level at or just beyond an edge is of a localised state, and may lie inside the real gap, above all where HSE06's is too narrow. Another functional's values are for the same charges, from its own valence band, and may lie outside its own gap. They're left out where no such state was obtained in it, or its lowest isn't counted. A state isn't counted if a carrier has over 30% of its weight spread on the far half of the atoms, so shallow, hydrogen-like levels are missing, and such a donor or acceptor shows as charged across the gap. Nor is one in which the host breaks down at an extreme charge, by joining its anions with more holes than the parts bring or by further atoms leaving their sites, though most that have a milder charge's shape do count, as do most pairs with v_O at +2. Such states weren't searched in full. A state's energy is its cell's less the perfect cell's, with its electrons exchanged at the valence band's top and no reservoir for its atoms. Its nearest atoms are in Å from its middle. An atom's moment is the spin in its share of the cell, which can be a neighbour's dangling bond's. A small v is a vacancy.", "notes_with_values_in_HSE06_unless_they_name_another_method": [], "band_gap_eV": {"HSE06": 3.74, "PBE0": 4.47, "r2SCAN": 2.52}, "binding_energies": {"at_fixed_charge": [{"reaction": "Sb_Ge(+1) + H_i(+1) → Sb_Ge–H_i(+2)", "binding_eV": {"HSE06": -0.51, "PBE0": -0.51, "r2SCAN": -0.51, "r2SCAN_in_the_large_cell": -0.46}}], "by_fermi_level_in_HSE06": [{"fermi_level": "the valence band's top", "reaction": "Sb_Ge(+1) + H_i(+1) → Sb_Ge–H_i(+2)", "binding_eV": {"HSE06": -0.51}}, {"fermi_level": "mid-gap", "reaction": "Sb_Ge(+1) + H_i(+1) → Sb_Ge–H_i(+2)", "binding_eV": {"HSE06": -0.51}}, {"fermi_level": "the conduction band's bottom", "reaction": "Sb_Ge(+1) + H_i(+1) → Sb_Ge–H_i(+2)", "binding_eV": {"HSE06": -0.51}}], "between_neutral_defects_in_HSE06": {"binding_eV": {"HSE06": -0.51}, "with_their_carriers_in_the_crystal": ["Sb_Ge–H_i(+2)", "Sb_Ge(+1)", "H_i(+1)"]}}, "stable_charges_in_HSE06": [2], "charge_transition_levels": [], "levels_at_or_just_beyond_an_edge_in_HSE06": [{"transition": "(+2/0)", "above_valence_band_eV": {"HSE06": 3.74, "PBE0": 4.14, "r2SCAN": 2.85}, "below_conduction_band_in_HSE06_eV": 0.0, "below_conduction_band_in_PBE0_eV": 0.32}], "parts_alone": {"Sb_Ge": {"stable_charges_in_HSE06": [1], "charge_transition_levels": []}, "H_i": {"stable_charges_in_HSE06": [1], "charge_transition_levels": []}}, "states": [{"method": "HSE06", "charge": 2, "stable_for_fermi_levels_eV": [0.0, 3.74], "net_spin_μB": 0, "structure": "One H lies between the sites, with 1 O at 0.98 Å. One Sb lies on a 6-fold site of Ge, with 6 O at 1.93 to 1.98 Å. Those two atoms are 2.52 Å apart.", "energy_eV": {"HSE06": -2211.411}, "of_which_Kumagai_Oba_correction_eV": 0.813, "nearest_atoms": ["H 1.24 0.22 0.00", "Sb -1.24 -0.22 0.00", "O 1.81 1.02 0.00", "O -2.05 -1.09 -1.52", "O -2.05 -1.09 1.52", "O -2.58 1.18 0.00", "O -0.31 0.67 1.49", "O -0.31 0.67 -1.49", "O 0.25 -1.51 0.00", "Ge 3.41 -0.31 0.00", "O 2.41 -1.07 1.42", "O 2.41 -1.07 -1.42", "Ge 1.01 2.08 1.51", "Ge 1.01 2.08 -1.51"], "next_state_found": {"method": "HSE06", "higher_by_eV": {"HSE06": 0.18}, "net_spin_μB": 0, "structure": "One Sb lies on a 6-fold site of Ge, with 6 O at 1.91 to 2.05 Å and 1 H at 2.49 Å. One H lies between the sites, with 1 O at 0.99 Å. Those two atoms are 2.49 Å apart."}}, {"method": "HSE06", "charge": 1, "stable_for_fermi_levels_eV": null, "net_spin_μB": 1, "structure": "One H lies between the sites, with 1 O at 0.99 Å. One Sb lies on a 6-fold site of Ge, with 6 O at 1.95 to 2.23 Å. Those two atoms are 2.61 Å apart. Its largest moments, in μB, are 0.30 on Sb, 0.10 on O, 0.10 on O and 0.10 on O.", "energy_eV": {"HSE06": -2207.472}, "of_which_Kumagai_Oba_correction_eV": 0.271}, {"method": "HSE06", "charge": 0, "stable_for_fermi_levels_eV": null, "net_spin_μB": 0, "structure": "One H lies between the sites, with 1 O at 0.98 Å. One Sb lies on a 6-fold site of Ge, with 6 O at 2.03 to 2.37 Å. Those two atoms are 2.73 Å apart.", "energy_eV": {"HSE06": -2203.928}, "of_which_Kumagai_Oba_correction_eV": 0}], "search": {"charges_tried": [-2, -1, 0, 1, 2], "r2SCAN_relaxations_in_the_small_cell": 324, "r2SCAN_relaxations_in_the_main_cell": 24, "HSE06_relaxations": 4}, "host_crystal": {"lattice": "relaxed in r²SCAN", "primitive_cell_Å": ["0.0000 0.0000 2.8698", "4.4105 0.0000 0.0000", "0.0000 4.4105 0.0000"], "atoms_Å": ["Ge 0.0000 0.0000 0.0000", "Ge 2.2052 2.2052 1.4349", "O 1.3496 1.3496 0.0000", "O 3.0609 3.0609 0.0000", "O 0.8556 3.5549 1.4349", "O 3.5549 0.8556 1.4349"], "static_permittivity_in_r2SCAN_xx_yy_zz": [14.1, 14.1, 10.4], "supercells": {"small": {"atoms": 84, "nearest_image_Å": 9.7}, "main": {"atoms": 144, "nearest_image_Å": 12.3, "matrix": [[3, 0, 2], [-3, 2, 0], [-3, 0, 2]], "k_point": [0.23, -0.23, 0.25]}, "large": {"atoms": 360, "nearest_image_Å": 16.4}}}, "run_times": ["search of many r²SCAN relaxations, four at a time, in the small cell, 9 runs (84 to 85 atoms): 782 to 1,445 s each on 16 vCPUs (AMD EPYC).", "r²SCAN relaxation, in the main cell, 25 runs: 32 to 257 s each on 8 vCPUs (AMD EPYC, Intel Xeon).", "HSE06 band edges, in the primitive cell (6 atoms): 9 s on 32 vCPUs (AMD EPYC).", "r²SCAN band edges, in the primitive cell, 2 runs (6 atoms): 5 to 11 s each on 32 vCPUs (AMD EPYC).", "HSE06 relaxation, in the main cell, 5 runs: 5 to 12 s each on one H100.", "r²SCAN relaxation, in the large cell, 3 runs: 5 to 10 s each on one H100.", "PBE0 relaxation, in the main cell, 3 runs: 5 to 6 s each on one H100.", "PBE0 band edges, in the primitive cell (6 atoms): 12 s on 32 vCPUs (AMD EPYC)."]}